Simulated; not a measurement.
{"formula": "Pd5Pt4Ge4", "space_group": "I4/m", "property": "relaxed structure and formation energy", "method": {"name": "r²SCAN", "program": "our DFT code", "known_error": "On alloys and other crystals with few anions or none in our tests, it missed measured formation enthalpies by 0.05 eV per atom and volumes by 1.5% on average. Its competing phases and elements may have used any of our builds. Put on one zero, their energies agreed within 0.13 meV per atom in nine of ten, but about one magnetic run in fifty ended in another state."}, "notes": ["A learned potential took the relaxation's first steps, and DFT finished it. No distortion of lower symmetry was looked for, except any that an order of spins or orbitals brings, so the crystal may be unstable against one.", "The values with spin–orbit coupling rest on a further run, with no atom moved. All the others leave it out. In our tests on six compounds, our DFT code and VASP differed by 0.01 eV per atom on average in the coupling's effect on the formation energy.", "The hull is built from a list of measured and predicted phases of these elements, in the same method. Most of those were relaxed by a learned potential and then loosely by DFT, which in a few left the potential's cell as it was.", "In our tests the cohesive energies of 22 transition metals missed by 0.4 eV per atom on average, and a compound carries its elements' errors in proportion.", "The states at the Fermi level are averaged over about 0.1 eV.", "A label such as Pd1 counts that element's sites, in the structure's order.", "The formation energy is relative to fcc Pd (ferromagnetic in r²SCAN, unlike the real metal; the moments lower that metal by about 10 meV per Pd atom), fcc Pt and diamond Ge.", "Our list of phases has no other structure of this formula, so none was compared."], "values": {"formation_energy_eV_per_atom": -0.419, "energy_above_hull_meV_per_atom": 51, "cohesive_energy_eV_per_atom": 4.94, "band_gap_eV": 0.0, "states_at_fermi_level_per_eV_per_atom": 0.27, "unenhanced_sommerfeld_coefficient_mJ_per_K2_per_mol_of_atoms": 0.64, "density_g_per_cm3": 13.39, "volume_Å3_per_atom": 15.29, "magnetic_order": "none", "formation_energy_with_spin_orbit_eV_per_atom": -0.397, "band_gap_with_spin_orbit_eV": 0.0, "states_at_fermi_level_with_spin_orbit_per_eV_per_atom": 0.28, "dimensions_of_bonding": 3, "is_polar": false, "nearest_neighbours_Å": {"Pt–Ge": 2.49, "Pd–Ge": 2.54}, "neighbours": {"Pd1": "4 Ge at 2.54 Å and 8 Pd at 2.99 Å [cuboctahedron]", "Pd2": "5 Ge (2 at 2.56, 1 at 2.72 and 2 at 2.85 Å), 4 Pt (1 at 2.87, 2 at 2.91 and 1 at 2.97 Å) and 4 Pd (2 at 2.99 and 2 at 3.17 Å)", "Pt": "3 Ge (2 at 2.49 and 1 at 2.51 Å), 4 Pd (1 at 2.87, 2 at 2.91 and 1 at 2.97 Å) and 5 Pt (4 at 2.88 and 1 at 2.97 Å)", "Ge": "3 Pt (2 at 2.49 and 1 at 2.51 Å) and 6 Pd at 2.54 to 2.85 Å"}, "shortest_distances_of_other_pairs_Å": {"Ge–Ge": 3.59}, "lowest_mixture_of_other_formulas": [{"formula": "PdPtGe", "space_group": "P-62m", "share_of_atoms": 0.808, "formation_energy_eV_per_atom": -0.497, "structure_is_from": "Alexandria"}, {"formula": "Pd3Ge", "space_group": "Pnma", "share_of_atoms": 0.154, "formation_energy_eV_per_atom": -0.439, "structure_is_by_analogy": true}, {"formula": "Pt", "share_of_atoms": 0.038}], "energy_above_that_mixture_meV_per_atom": 51}, "structure": {"cell": {"a": 10.044, "c": 3.941}, "sites": [["Pd", "2a", 0, 0, 0], ["Pd", "8h", 0.311, 0.3809, 0], ["Pt", "8h", 0.1103, 0.5984, 0], ["Ge", "8h", 0.0798, 0.2398, 0]], "relaxed_in": "r²SCAN", "before_relaxation": {"source": "a calculated one from the Alexandria database", "space_group": "I4/m", "cell": {"a": 10.1, "c": 3.994}, "sites": [["Pd", "2a", 0, 0, 0], ["Pd", "8h", 0.3107, 0.3823, 0], ["Pt", "8h", 0.1097, 0.5987, 0], ["Ge", "8h", 0.0823, 0.2394, 0]]}}, "notes_on_the_results": {"notes": ["No lower state came from starting with parallel spins.", "Its electrons could fill whole bands, but these overlap the next by at least 1.33 eV."]}, "run_times": {"relaxation_and_ground_state": ["The learned potential PET-MAD, first guess at the structure, which DFT may not use (13 atoms): 11 s on 4 vCPUs (Intel Xeon).", "Our DFT code, r²SCAN single point, 4 runs (13 atoms): from 16 s (160 k-points, light settings) to 27 s (160 k-points, spin-polarised, light settings) on 4 vCPUs (Intel Xeon), summing to 83 s.", "Our DFT code, r²SCAN single point (13 atoms, 648 k-points): 14 s on 16 vCPUs (Intel Xeon).", "Our DFT code, r²SCAN relaxation, 2 runs (13 atoms, 5 steps): 14 s (180 k-points) and 17 s (648 k-points) on 16 vCPUs (Intel Xeon).", "Our DFT code, r²SCAN single point with band energies (13 atoms, 320 k-points, bands at 166 k-points): 19 s on 16 vCPUs (Intel Xeon).", "Our DFT code, r²SCAN single point with density of states (13 atoms, 162 k-points, 1,296-point k-mesh for the density of states): 16 s on 16 vCPUs (Intel Xeon).", "Our DFT code, r²SCAN+SOC single point with density of states (13 atoms, 162 k-points, 1,296-point k-mesh for the density of states): 51 s on 16 vCPUs (Intel Xeon).", "Together these used 41 vCPU-minutes."]}}